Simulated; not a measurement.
{"conductor": "Ir (fcc)", "boundary": "Σ5 (210)[001] symmetric tilt boundary", "disorientation_deg": 36.9, "guest": "Cl", "series": ["The resistance that guests add to the Σ5 (210)[001] symmetric tilt boundary of Ir (fcc)", "The resistance that Cl adds to conductors' grain boundaries"], "method": "Landauer transmission at zero bias between two semi-infinite perfect crystals, from plane-wave PAW DFT in our DFT code, in r²SCAN, PBEsol, LAK (the meta-GGA of Lebeda, Aschebrock and Kümmel) and PBEsol+SOC (with spin–orbit coupling), all on one structure. The junction's potential comes from a slab of 55 atoms, with about 15 Å or more of each crystal, k-points that span 38 Å or more, a Gaussian smearing of 0.1 eV and no search for lower electronic states. The program then solved that slab again with Fermi–Dirac occupations at 300 K, on k-points that it chose for an error of 1% in the resistance (512 inequivalent ones in r²SCAN, where the table of runs counts the first run's). Each crystal's potential comes from a bulk run of its own. The plane waves fade out smoothly around 570 eV in r²SCAN, 390 eV in PBEsol, 570 eV in LAK and 390 eV in PBEsol+SOC. The conductance per area, G, is averaged over the electrons' energies at 300 K, with the atoms at rest, and is summed over 907 inequivalent k-points in r²SCAN, which the program refined. With G₁ and G₂ the perfect crystals' ballistic conductances, the specific resistance is 1/G − (1/G₁ + 1/G₂)/2, a formula that takes the arriving electrons' directions to be randomised. 1 fΩ m² is 10⁻¹⁵ Ω m². Those sizes and methods are of the cell with 6.05 guests per nm². The clean boundary has the same cutoffs, in its own repeat.", "structure_found_by": "The clean boundary is flat, ordered and at 0 K. 5,099 trials on interatomic potentials, ranked by the learned potential PET-MAD, proposed its forms. r²SCAN relaxed the best in a periodic bicrystal, whose boundaries are about 13 Å apart, and this is the lowest that ended soundly, or the simplest that ties with it. It was then set between two perfect crystals at r²SCAN's lattice, which were held at the offset of that bicrystal's grains, and r²SCAN relaxed the 18 Å between them again, in a slab with about 7 Å or more of each. At 1.21 guests per nm², a learned potential proposed the guest's sites, r²SCAN relaxed 7 of them, and the lowest sound one was taken. Each denser cell starts from that site in a smaller repeat, with no new search, so it needn't be the lowest form at its coverage, and whether it would form wasn't calculated. Every cell was relaxed as a bicrystal with guests at one of its two boundaries, whose grains could part and slide, and then between perfect crystals as the clean one was. The guests are an ordered array, and not a random one. The dilute guest had no moment over 0.1 μB, so no cell has spin.", "tests": "On 15 ordered grain boundaries in 11 conductors, 25 Å of each crystal in the slab changed the resistance by at most 0.5%. Relaxing a region about 10 Å thicker around each of those boundaries changed its resistance by at most 2%. As a second code, SIESTA with TBtrans repeated 200 of our smaller ordered boundaries in PBEsol, on the same structures and by the same formula. Of those, 95 had a guest, and 183 were drawn at random. It gave no result on 2 more. Our DFT code's whole resistance differed from SIESTA's by a median 1.3%, and by at most 20%. In seven null tests, in which the guest was the host's own atom in a shaken supercell, the resistance came within 1.5% of the clean boundary's, and our margin for a real change is twice that. Without the refined run, what the guests add in the main method moved by a median 0.2% of the clean boundary's resistance, and by at most 3%, in 51 cells of 19 cases. A null test at copper's coherent twin was then 3.6% off, so without that run the margin is 7% at a boundary that reflects under a tenth.", "lab_check": "We found no usable measurement of what a known amount of an impurity adds to a boundary's resistance. On elemental metals' clean boundaries this method missed its lab check, as in earlier studies, since real polycrystals resisted up to several times as much.", "the_dilute_site": {"about": "In r²SCAN, PBEsol and RPBE, on r²SCAN's structures, scaled to each method's lattice, at a fixed length and at 0 K. A negative energy favours the boundary over the guest's lowest site in the bulk. In 20 tests, twice the area moved such an energy by about 0.04 eV on average (3 to 6% of the mean size), and by 0.2 eV at most. The lab check above isn't of these energies.", "sort": "in place of Ir", "distance_from_the_boundary's_plane_A": 0.03, "segregation_energy_eV": {"r²SCAN": -2.0, "PBEsol": -1.78, "RPBE": -1.85}}, "by_coverage": [{"guests_per_nm2": 1.21, "guests'_spacing_along_their_rows_and_between_those_A": [8.6, 9.6], "doubts": ["Some of these results are doubtful; see the notes after them."], "results": {"r²SCAN": {"specific_resistance_fOhm_m2": 0.504, "conductance_per_fOhm_m2": 1.009, "perfect_crystal's_ballistic_conductance_per_fOhm_m2": 2.05, "percent_of_channels_reflected": 50.8, "program's_estimate_of_the_k_sum's_error_in_the_conductance_percent": 0.9}, "PBEsol": {"specific_resistance_fOhm_m2": 0.493, "conductance_per_fOhm_m2": 1.024, "perfect_crystal's_ballistic_conductance_per_fOhm_m2": 2.07, "percent_of_channels_reflected": 50.4, "program's_estimate_of_the_k_sum's_error_in_the_conductance_percent": 0.9}, "LAK": {"specific_resistance_fOhm_m2": 0.535, "conductance_per_fOhm_m2": 0.97, "perfect_crystal's_ballistic_conductance_per_fOhm_m2": 2.02, "percent_of_channels_reflected": 51.9, "program's_estimate_of_the_k_sum's_error_in_the_conductance_percent": 0.8}, "PBEsol+SOC": {"specific_resistance_fOhm_m2": 0.543, "conductance_per_fOhm_m2": 0.9486, "perfect_crystal's_ballistic_conductance_per_fOhm_m2": 1.96, "percent_of_channels_reflected": 51.5, "program's_estimate_of_the_k_sum's_error_in_the_conductance_percent": 0.9}}, "clean_boundary's_specific_resistance_fOhm_m2": {"r²SCAN": 0.458, "PBEsol": 0.45, "LAK": 0.487, "PBEsol+SOC": 0.498}, "added_resistance_fOhm_m2": {"r²SCAN": 0.046, "PBEsol": 0.042, "LAK": 0.048, "PBEsol+SOC": 0.045}, "added_as_percent_of_the_clean": {"r²SCAN": 10, "PBEsol": 9, "LAK": 10, "PBEsol+SOC": 9}, "agreement": "All 4 methods with a value have it raise the resistance, by 9% to 10%.", "in_r²SCAN": {"guest's_neighbours_within_1.25_times_its_shortest_bonds_A": {"Ir": [2.42, 2.42, 2.42, 2.42]}, "widening_over_the_clean_boundary_A": 0.06, "grains'_slide_from_the_start_A": 0.02, "largest_change_in_a_distance_under_3.5_A_from_the_start_A": 0.01, "guest's_Bader_charge_e": -0.35}, "notes_on_the_results": {"doubts": ["In r²SCAN and LAK and PBEsol+SOC this cell or the clean one lacks the second, refined self-consistent run, so their difference is less sure."]}}, {"guests_per_nm2": 3.03, "guests'_spacing_along_their_rows_and_between_those_A": [4.7, 7.0], "doubts": ["Some of these results are doubtful; see the notes after them."], "results": {"r²SCAN": {"specific_resistance_fOhm_m2": 0.596, "conductance_per_fOhm_m2": 0.9225, "perfect_crystal's_ballistic_conductance_per_fOhm_m2": 2.05, "percent_of_channels_reflected": 55.0, "program's_estimate_of_the_k_sum's_error_in_the_conductance_percent": 0.8}, "PBEsol": {"specific_resistance_fOhm_m2": 0.577, "conductance_per_fOhm_m2": 0.9422, "perfect_crystal's_ballistic_conductance_per_fOhm_m2": 2.06, "percent_of_channels_reflected": 54.3, "program's_estimate_of_the_k_sum's_error_in_the_conductance_percent": 0.8}, "LAK": {"specific_resistance_fOhm_m2": 0.633, "conductance_per_fOhm_m2": 0.886, "perfect_crystal's_ballistic_conductance_per_fOhm_m2": 2.02, "percent_of_channels_reflected": 56.1, "program's_estimate_of_the_k_sum's_error_in_the_conductance_percent": 0.8}, "PBEsol+SOC": {"specific_resistance_fOhm_m2": 0.627, "conductance_per_fOhm_m2": 0.8784, "perfect_crystal's_ballistic_conductance_per_fOhm_m2": 1.96, "percent_of_channels_reflected": 55.1, "program's_estimate_of_the_k_sum's_error_in_the_conductance_percent": 0.8}}, "clean_boundary's_specific_resistance_fOhm_m2": {"r²SCAN": 0.458, "PBEsol": 0.45, "LAK": 0.487, "PBEsol+SOC": 0.498}, "added_resistance_fOhm_m2": {"r²SCAN": 0.138, "PBEsol": 0.126, "LAK": 0.146, "PBEsol+SOC": 0.129}, "added_as_percent_of_the_clean": {"r²SCAN": 30, "PBEsol": 28, "LAK": 30, "PBEsol+SOC": 26}, "agreement": "All 4 methods with a value have it raise the resistance, by 26% to 30%.", "in_r²SCAN": {"guest's_neighbours_within_1.25_times_its_shortest_bonds_A": {"Ir": [2.34, 2.35, 2.57, 2.61]}, "widening_over_the_clean_boundary_A": 0.18, "grains'_slide_from_the_start_A": 0.06, "largest_change_in_a_distance_under_3.5_A_from_the_start_A": 0.25, "guest's_Bader_charge_e": -0.35}, "notes_on_the_results": {"doubts": ["In PBEsol+SOC this cell or the clean one lacks the second, refined self-consistent run, so their difference is less sure."]}}, {"guests_per_nm2": 6.05, "guests'_spacing_along_their_rows_and_between_those_A": [3.8, 4.3], "results": {"r²SCAN": {"specific_resistance_fOhm_m2": 0.798, "conductance_per_fOhm_m2": 0.7779, "perfect_crystal's_ballistic_conductance_per_fOhm_m2": 2.05, "percent_of_channels_reflected": 62.1, "program's_estimate_of_the_k_sum's_error_in_the_conductance_percent": 0.8}, "PBEsol": {"specific_resistance_fOhm_m2": 0.773, "conductance_per_fOhm_m2": 0.7951, "perfect_crystal's_ballistic_conductance_per_fOhm_m2": 2.06, "percent_of_channels_reflected": 61.5, "program's_estimate_of_the_k_sum's_error_in_the_conductance_percent": 0.8}, "LAK": {"specific_resistance_fOhm_m2": 0.846, "conductance_per_fOhm_m2": 0.7458, "perfect_crystal's_ballistic_conductance_per_fOhm_m2": 2.02, "percent_of_channels_reflected": 63.1, "program's_estimate_of_the_k_sum's_error_in_the_conductance_percent": 0.8}, "PBEsol+SOC": {"specific_resistance_fOhm_m2": 0.822, "conductance_per_fOhm_m2": 0.7503, "perfect_crystal's_ballistic_conductance_per_fOhm_m2": 1.96, "percent_of_channels_reflected": 61.7, "program's_estimate_of_the_k_sum's_error_in_the_conductance_percent": 0.9}}, "clean_boundary's_specific_resistance_fOhm_m2": {"r²SCAN": 0.458, "PBEsol": 0.45, "LAK": 0.487, "PBEsol+SOC": 0.498}, "added_resistance_fOhm_m2": {"r²SCAN": 0.34, "PBEsol": 0.323, "LAK": 0.359, "PBEsol+SOC": 0.323}, "added_as_percent_of_the_clean": {"r²SCAN": 74, "PBEsol": 72, "LAK": 74, "PBEsol+SOC": 65}, "agreement": "All 4 methods with a value have it raise the resistance, by 65% to 74%.", "in_r²SCAN": {"guest's_neighbours_within_1.25_times_its_shortest_bonds_A": {"Ir": [2.37, 2.37, 2.53, 2.53]}, "widening_over_the_clean_boundary_A": 0.46, "grains'_slide_from_the_start_A": 0.02, "largest_change_in_a_distance_under_3.5_A_from_the_start_A": 0.29, "guest's_Bader_charge_e": -0.37}}], "the_boundary": {"about": "In r²SCAN, for the clean boundary in the periodic bicrystal. A bond joins atoms within 3.28 Å. An atom is disturbed if its neighbours lie, as a root mean square, over a tenth of the shortest bond from their places in either grain.", "lattice_constants_A": [3.845, 3.845, 3.845], "energy_J_m2": 1.634, "excess_volume_A3_per_A2": 0.4, "repeat's_area_A2": 16.5, "the_boundary's_plane_is": "a mirror", "disturbed_atoms_per_nm2": 30.3, "net_bonds_missing_per_nm2": 18.2, "shortest_distances_A": {"bicrystal": {"Ir–Ir": 2.41}, "bulk": {"Ir–Ir": 2.72}}}, "structure_at_6.05_guests_per_nm2": {"guest's_place_among_the_atoms_between_counted_from_0": 10, "repeat_in_the_plane_A": [[3.845, 0.0, 0.0], [1.9225, 4.2988, 0.0]], "lower_crystal": {"fills_the_heights_below_A": 4.04, "vectors_A": [[-3.845, 0.0, 0.0], [-1.9225, -4.2988, 0.0], [-1.9225, -1.7195, 0.8598]], "atoms_A": [["Ir", 3.85, 1.32, 7.049]]}, "atoms_between_A": [["Ir", 3.852, 2.183, 4.461], ["Ir", 1.926, 0.456, 5.342], ["Ir", 1.925, 3.039, 6.185], ["Ir", 3.854, 1.327, 7.029], ["Ir", 3.849, 3.904, 7.915], ["Ir", 1.932, 2.189, 8.759], ["Ir", 3.861, 0.462, 9.612], ["Ir", 3.84, 3.026, 10.524], ["Ir", 1.889, 1.311, 11.277], ["Ir", 1.968, 3.849, 12.16], ["Cl", 3.106, 1.352, 13.492], ["Ir", 1.962, 3.845, 14.822], ["Ir", 1.882, 1.305, 15.706], ["Ir", 3.833, 3.021, 16.459], ["Ir", 3.854, 0.457, 17.371], ["Ir", 1.924, 2.183, 18.224], ["Ir", 3.842, 3.898, 19.068], ["Ir", 3.846, 1.32, 19.955], ["Ir", 1.918, 3.032, 20.798], ["Ir", 1.918, 0.449, 21.641], ["Ir", 3.843, 2.175, 22.522]], "upper_crystal": {"fills_the_heights_above_A": 22.944, "vectors_A": [[3.845, 0.0, 0.0], [1.9225, 4.2988, 0.0], [1.9225, 1.7195, 0.8598]], "atoms_A": [["Ir", 1.919, 3.031, 20.794]]}}, "run_times": ["r²SCAN relaxation between two leads, in our DFT code, 2 runs (37 atoms): 56 to 128 s each on 16 vCPUs (AMD EPYC).", "r²SCAN relaxation of a bicrystal and its third vector, in our DFT code (150 atoms): 24 s on one H200.", "r²SCAN relaxation of a bicrystal and its third vector, in our DFT code (150 atoms): 14 s on one H100.", "r²SCAN relaxation between two leads, in our DFT code, 2 runs (74 to 185 atoms): 21 to 55 s each on one H200.", "transmission in our DFT code, with no result as it passed its time limit, 4 runs: 7,204 s each on one H200.", "r²SCAN transmission in our DFT code, in which at least one calculation stopped for want of memory: 759 s on 32 vCPUs (AMD EPYC).", "r²SCAN transmission in our DFT code, 3 runs (55 to 275 atoms): 196 to 719 s each on one H200.", "PBEsol transmission in our DFT code, 2 runs (110 to 275 atoms): 272 to 3,985 s each on one H200.", "LAK transmission in our DFT code, in which at least one calculation stopped for want of memory: 498 s on 32 vCPUs (AMD EPYC).", "LAK transmission in our DFT code, 4 runs (55 to 275 atoms): 198 to 1,038 s each on one H200.", "PBEsol+SOC transmission in our DFT code, in which at least one calculation stopped for want of memory, 2 runs (110 atoms): 4 to 796 s each on 32 vCPUs (AMD EPYC).", "PBEsol+SOC transmission in our DFT code, 4 runs (55 to 275 atoms): 334 to 2,426 s each on one H200.", "PBEsol transmission in our DFT code, 2 runs (55 atoms): 4,589 to 7,776 s each on 32 vCPUs (AMD EPYC).", "r²SCAN relaxation of a bicrystal and its third vector, in our DFT code, 4 runs (30 to 60 atoms): 53 to 173 s each on 16 vCPUs (AMD EPYC).", "r²SCAN transmission in our DFT code (55 atoms): 23,882 s on 32 vCPUs (AMD EPYC).", "transmission in our DFT code, with no result as it passed its time limit: 36,004 s on 32 vCPUs (AMD EPYC)."]}